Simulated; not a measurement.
{"formula": "Rb2Th(BO3)2", "space_group": "R-3m", "property": "effective masses", "method": {"name": "r²SCAN without spin–orbit coupling or phonons, as the bare bands' conductivity masses, averaged over each edge's carriers at 300 K", "program": "The DFT code and BoltzTraP2 26.3.1", "known_error": "We have no test on the bands of thorium, whose masses depend strongly on the functional."}, "notes": ["A carrier's mass is the harmonic mean over directions.", "The distance to the next band is the least at one k-point, among the states within 0.1 eV of the edge.", "In reality an actinide's 5f bands are much changed by spin–orbit coupling and by correlation, which are left out, so the figures for any edge that is made of them are only a rough guide.", "The remaining notes are on the crystal's structure and ground state.", "The gap in r²SCAN is typically 20 to 30% too narrow, by our tests."], "values": {"electron_mass_mₑ": 0.5, "electron_masses_by_direction_mₑ": {"in the ab plane": 0.53, "along c": 0.45}, "electron_density_of_states_mass_mₑ": 0.5, "effective_density_of_conduction_states_at_300_K_per_cm3": 8.8e+18, "conduction_bottom_at": "Γ", "distance_to_the_next_conduction_band_eV": 0.27, "hole_mass_mₑ": 2.9, "hole_masses_by_direction_mₑ": {"in the ab plane": 2.0, "along c": 45}, "hole_density_of_states_mass_mₑ": 4.0, "effective_density_of_valence_states_at_300_K_per_cm3": 2e+20, "valence_top_at": "Γ", "distance_to_the_next_valence_band_eV": 0.31}, "structure": {"cell": {"a": 5.586, "c": 19.109}, "sites": [["Rb", "6c", 0, 0, 0.2077], ["Th", "3a", 0, 0, 0], ["B", "6c", 0, 0, 0.4064], ["O", "18h", 0.1427, 0.8573, 0.5938]], "relaxed_in": "r²SCAN", "starting_structure": "a calculated one from the Alexandria database"}, "ground_state": {"method": "r²SCAN", "program": "dft", "energy_above_hull_meV_per_atom": 22, "magnetic_order": "none"}, "run_times": {"this_property": ["r²SCAN single point with band energies, 3 runs (11 atoms, 4×4×4 k-mesh): from 13 s (bands at 55 k-points) to 15 s (bands at 102 k-points) on 4 vCPUs (Intel Xeon), summing to 43 s.", "r²SCAN single point with band energies, 2 runs (11 atoms, 4×4×4 k-mesh, bands at 320 k-points): 8 to 14 s each on 16 vCPUs (Intel Xeon).", "BoltzTraP2, band interpolation and Boltzmann transport (11 atoms, 4 bands, 173 irreducible k-points): 3 s on 4 vCPUs (AMD EPYC).", "Together these used 8.9 vCPU-minutes."]}}